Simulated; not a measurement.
{"formula": "CuAlSe2", "space_group": "I-42d", "property": "core-level shift in X-ray photoemission", "of": {"line": "Al 2p", "reference": "aluminium, in space group 225"}, "method": {"name": "r²SCAN without spin–orbit coupling, with a core electron taken out of one atom in a supercell of 64 atoms, and the valence electrons relaxed (ΔSCF). Our own script subtracts the reference crystal's result", "program": "VASP 6.6.1, with our DFT code and pydefect 0.10.1 for a charged supercell's images", "known_error": "In our tests on 31 lines of mostly covalent crystals with a gap and no oxygen or halogen, it missed the measured shifts by 0.3 eV on average, usually too high, and by about 0.9 in diamond, AlN and ZnS, while in ionic oxides most shifts were about 1 eV too high."}, "notes": ["The hole leaves the supercell charged. The screening part includes a correction of +0.27 eV for its periodic images, with the electrons' permittivity of 6.9 to 7.0 that our DFT code gives in r²SCAN.", "Counted from the valence band's top, as the known error's measurements of such crystals are too, a shift tells as much of that top as of the atom's charge. Counted from the Fermi level, as most spectra are, the line would lie higher by up to that top's real distance from the conduction band. The top is r²SCAN's, whose error differs between kinds of state, so a small shift between two crystals with unlike tops may be the functional's.", "A positive shift is a higher binding energy than the reference's. The initial-state part is from the level's depth in the ground state, and the screening part is positive where the hole is screened less well than in the reference. Satellites, vibrations and surfaces are left out.", "The level's depth is from the crystal's own cell, and the screening part from two runs of the supercell with the same settings, with the hole and without. There the hole's atom is a species of its own, and the others may have softer PAW files.", "The reference was calculated at its measured structure.", "The remaining notes are on the crystal's structure and ground state.", "r²SCAN puts Cu's and Ag's filled d levels too high, so such a compound's gap is typically 0.6 to 1.1 eV too narrow, and can close."], "structure": {"cell": {"a": 5.595, "c": 11.049}, "sites": [["Cu", "4a", 0, 0, 0], ["Al", "4b", 0, 0, 0.5], ["Se", "8d", 0.2526, 0.25, 0.125]], "relaxed_in": "r²SCAN", "starting_structure": "a measured one from the Crystallography Open Database"}, "values": {"binding_energy_from_the_valence_band_top_eV": 74.01, "binding_energy_shift_eV": 1.31, "initial_state_part_eV": 0.55, "screening_part_eV": 0.76, "counted_from": "the valence band's top", "reference_counted_from": "the Fermi level"}, "ground_state": {"method": "r²SCAN", "program": "our DFT code", "energy_above_hull_meV_per_atom": 0, "magnetic_order": "none"}, "run_times": {"this_property": ["Our DFT code, r²SCAN DFPT permittivity and Born charges with their ground state (8 atoms, 147 k-points, 147-point k-mesh for the density and further k-points of its own for the field's response): 31 s on 16 vCPUs (Intel Xeon).", "pydefect, image-charge correction: 2 s on 4 vCPUs (AMD EPYC).", "Its runs, timed or not, include those on its reference."]}}